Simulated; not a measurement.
{"formula": "Tl2SeO4", "space_group": "Pnma", "property": "the elastic constants, and the bulk, shear and Young's moduli, in a hybrid", "method": {"name": "small strains in a hybrid, starting from the crystal as relaxed in HSEsol", "program": "dft", "run_in": "HSEsol", "as_run": ["The DFT code strained the relaxed crystal in HSEsol. Its stresses are corrected for a coarse k-mesh by runs of r²SCAN."], "by_quantity": ["elastic constant C₁₁, elastic constant C₁₂, elastic constant C₁₃, elastic constant C₃₃, elastic constant C₄₄, elastic constant C₆₆: HSEsol; from a calculation that gave no moduli"], "in_general": "The crystal is strained slightly along each independent direction, in the hybrid that relaxed it and its own magnetic order. Each cell's atoms are relaxed on a coarse k-mesh, and r²SCAN's change of stress on a fine one corrects for that, except in a magnetic or correlated insulator, or where a strain nearly closes r²SCAN's gap. The moduli are Hill's means at 0 K. The DFT code relaxes the crystal and each strained cell's atoms, and gives the stresses. Our own scripts combine them and fit the constants."}, "notes": ["The DFT code strained the relaxed crystal in HSEsol. Its stresses are corrected for a coarse k-mesh by runs of r²SCAN."], "caution": "Some of these results are doubtful; see the notes after them.", "values": {"bulk_modulus_in_GPa": null, "shear_modulus_in_GPa": null, "Young's_modulus_in_GPa": null}, "structure": {"cell": {"a": 8.026, "b": 5.787, "c": 11.332}, "sites": [["Tl", "4c", 0.0171, 0.25, 0.2308], ["Tl", "4c", 0.3186, 0.25, 0.9215], ["Se", "4c", 0.3036, 0.25, 0.5705], ["O", "4c", 0.2783, 0.25, 0.4268], ["O", "4c", 0.4999, 0.25, 0.6075], ["O", "8d", 0.215, 0.0158, 0.6219]], "relaxed_in": "HSEsol", "starting_structure": "a measured one from the Crystallography Open Database"}, "notes_on_the_results": {"notes": ["Elastic constants in GPa (atoms relaxed under strains of about 1%, x along a and y in the plane of a and b): C₁₁ = 21.1, C₁₂ = 11.2, C₁₃ = 15.2, C₂₂ = 41.8, C₂₃ = 16.2, C₃₃ = 27.9, C₄₄ = −0.9, C₅₅ = 4.5, C₆₆ = 5.3.", "The crystal is mechanically unstable, and has no moduli: the strain ε₄ lowers its energy. That strain's stiffness is so near zero that a small error could reverse this."], "on_the_method": {"caveats": ["The crystal is mechanically unstable, and has no moduli: the strain ε₄ lowers its energy. That strain's stiffness is so near zero that a small error could reverse this."]}}, "run_times": {"this_calculation": ["r²SCAN relaxation in a fixed cell for the elastic constants, 7 runs (28 atoms, 36 k-points): from 25 s to 75 s (both of those: 7 steps) on 16 vCPUs, summing to 4.4 min.", "HSEsol relaxation in a fixed cell for the elastic constants, 6 runs (28 atoms, 8 k-points): from 9.2 min (7 steps) to 29 min (14 steps) on 16 vCPUs, summing to 2.0 h.", "r²SCAN single point for the elastic constants, 6 runs (28 atoms, 8 k-points): 13 to 15 s each on 4 vCPUs (Intel Xeon), summing to 87 s.", "r²SCAN single point for the elastic constants, 6 runs (28 atoms, 36 k-points): 7 to 33 s each on 16 vCPUs, summing to 76 s.", "Together these used 34 vCPU-hours."]}}